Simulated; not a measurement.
{"material": "GaN with Mg on 25% of the cation sites and Zr on 25% of the cation sites, stress-free", "wanted": "its permittivity, stiffness and piezoelectric constants", "series": ["GaN with 12 Mg on cation sites and 12 X on cation sites, in a cell of 48 formula units, stress-free: the element X changes", "GaN with n Mg on cation sites and n Zr on cation sites, in a cell of 48 formula units, stress-free: the number n changes", "GaN with 12 X on cation sites and 12 Zr on cation sites, in a cell of 48 formula units, stress-free: the element X changes"], "method": "Plane-wave PAW DFT in our DFT code, at 0 K, in a neutral periodic cell of 48 formula units, Ga24Mg12Zr12N48, with a smooth cutoff centred at 570 eV (510 in HSE06). Structures were searched with the learned potential PET-MAD, and relaxed on the forces of r²SCAN+rVV10. The cations are in one fixed quasi-random arrangement. The cell's a and c are relaxed, and it keeps its hexagonal shape. Values in r²SCAN, PBEsol, LDA and HSE06 are each relaxed again in that functional, on its own lattice. Gaps are between the last filled and the first empty level on four k-points that include Γ, after a search for lower electronic states. Optical permittivities and Born charges are by perturbation theory, on k-points that our DFT code refines. The ions' harmonic response, the stiffness and the Berry phases are by finite differences on a shifted 2×2×2 k-mesh, and in HSE06 on those four points.", "definitions": "Permittivities are relative and at fixed strain, stiffnesses are at fixed field, and piezoelectric constants are the proper ones. All are those of one domain, with no part from moving walls, hopping defects or a change of phase. Axis 3 is c, from a cation to the anion that it bonds along c, and the tensors are averaged about it. d33f = e33/C33 and e31f = e31 − e33·C13/C33 are a clamped film's, kt² = e33²/(e33² + ε₀·ε33·C33), and the sound speed is the longitudinal one at open circuit. The effective polar frequency is that at which one vibration with all the Born charges' strength would give the ions' part of the permittivity. The shifts are means along axis 3, for a field or a strain along it, and linearity is tested only there. Coordinations are Hoppe's effective ones.", "known_errors": ["Mean errors of r²SCAN+rVV10 against measurements at room temperature, with marks that were set beforehand: undoped wurtzites' stiffness, 5% on 15 values (mark 10%); undoped wurtzites' piezoelectric constants, 17% on 6 values (mark 20%); undoped wurtzites' static permittivity, 8% on 5 values (mark 15%); d33 in wurtzite alloys other than AlScN, 57% on 4 values (mark 30%), which misses; their gain in d33, 37% on 6 changes with doping (mark 50%); wurtzites' optical permittivity, 12% on 11 values (mark 10%) and 37% on 5 changes with doping (mark 50%), which misses.", "For GaN alone, the sizes were off by these amounts: static permittivity +0 to +1% (2 values); stiffness −2 to +5% (5 values); optical permittivity +1% (1 value).", "Most alloys' measured values are films' or resonators', and laboratories differ by up to about half, so that error may not all be the method's. Strained films, GaN's piezoelectric constants and hosts other than AlN, GaN and ZnO weren't checked against measurements.", "Against denser k-meshes, in three alloys, the semilocal permittivities, stiffnesses and e33 moved by 0.2% at most, and the shears' e by under 2%.", "In 8 polar cells VASP, along our DFT code's patterns of shifts, differed on average by 12.6% in the ions' part of ε33, 1.2% in e33 and 0.3% in C33.", "In 12 nitride alloys, the standard deviation between two or three quasi-random arrangements was 0 to 8% in e33, 1 to 12% in d33f and 0 to 5% in ε33."], "phases": {"wurtzite": {"static_permittivity_33": {"r²SCAN+rVV10": 15.73, "r²SCAN": 15.48, "PBEsol": 16.78, "LDA": 16.98, "HSE06": 15.38}, "static_permittivity_11": {"r²SCAN+rVV10": 11.01, "r²SCAN": 11.06, "PBEsol": 11.68, "LDA": 11.41, "HSE06": 10.7}, "optical_permittivity_33": {"r²SCAN+rVV10": 6.0, "r²SCAN": 5.96, "PBEsol": 6.61, "LDA": 6.52, "HSE06": 5.59}, "optical_permittivity_11": {"r²SCAN+rVV10": 5.82, "r²SCAN": 5.78, "PBEsol": 6.37, "LDA": 6.3, "HSE06": 5.43}, "e33_C_per_m2": {"r²SCAN+rVV10": 2.71, "r²SCAN": 2.55, "PBEsol": 2.78, "LDA": 3.02, "HSE06": 2.67}, "e31_C_per_m2": {"r²SCAN+rVV10": -0.55, "r²SCAN": -0.5, "PBEsol": -0.52, "LDA": -0.59, "HSE06": -0.49}, "e15_C_per_m2": {"r²SCAN+rVV10": -0.27, "r²SCAN": -0.24, "PBEsol": -0.27, "LDA": -0.3, "HSE06": -0.24}, "d33_pm_per_V": {"r²SCAN+rVV10": 29.8, "r²SCAN": 26.3, "PBEsol": 35.0, "LDA": 39.2, "HSE06": 28.1}, "d31_pm_per_V": {"r²SCAN+rVV10": -10.5, "r²SCAN": -9.2, "PBEsol": -12.1, "LDA": -13.7, "HSE06": -9.6}, "d15_pm_per_V": {"r²SCAN+rVV10": -3.6, "r²SCAN": -3.2, "PBEsol": -3.9, "LDA": -4.1, "HSE06": -3.1}, "d33f_pm_per_V": {"r²SCAN+rVV10": 15.72, "r²SCAN": 14.56, "PBEsol": 17.77, "LDA": 18.72, "HSE06": 15.53}, "e31f_C_per_m2": {"r²SCAN+rVV10": -2.37, "r²SCAN": -2.13, "PBEsol": -2.49, "LDA": -2.84, "HSE06": -2.24}, "thickness_coupling_kt2_percent": {"r²SCAN+rVV10": 23.4, "r²SCAN": 21.3, "PBEsol": 25.0, "LDA": 27.3, "HSE06": 23.3}, "C33_GPa": {"r²SCAN+rVV10": 173, "r²SCAN": 175, "PBEsol": 157, "LDA": 162, "HSE06": 172}, "C11_GPa": {"r²SCAN+rVV10": 252, "r²SCAN": 251, "PBEsol": 239, "LDA": 252, "HSE06": 256}, "C12_GPa": {"r²SCAN+rVV10": 130, "r²SCAN": 125, "PBEsol": 124, "LDA": 134, "HSE06": 127}, "C13_GPa": {"r²SCAN+rVV10": 116, "r²SCAN": 112, "PBEsol": 111, "LDA": 121, "HSE06": 113}, "C44_GPa": {"r²SCAN+rVV10": 75, "r²SCAN": 75, "PBEsol": 69, "LDA": 73, "HSE06": 78}, "sound_speed_along_c_km_per_s": {"r²SCAN+rVV10": 6.64, "r²SCAN": 6.62, "PBEsol": 6.39, "LDA": 6.5, "HSE06": 6.62}, "gap_eV": {"r²SCAN+rVV10": 2.21, "r²SCAN": 2.22, "PBEsol": 1.78, "LDA": 1.86, "HSE06": 2.98}, "lattice_constants_A": {"r²SCAN+rVV10": [3.353, 5.178], "r²SCAN": [3.358, 5.202], "PBEsol": [3.355, 5.179], "LDA": [3.328, 5.119], "HSE06": [3.357, 5.185]}, "what_explains_them_in_r²SCAN+rVV10": {"c_over_a": 1.544, "mean_u": 0.3917, "least_and_most_buckling_of_a_column_A": [0.4, 0.67], "volume_per_cation_site_A3": 25.21, "density_g_per_cm3": 5.122, "by_element": {"Ga": {"coordination": 3.9, "bond_A": 1.96, "bader_charge_e": 1.63, "born_charge_11_33_e": [2.74, 2.82], "shift_against_N_pm_per_MV_per_cm": 0.33, "shift_against_N_pm_per_percent_of_strain": 0.98}, "Mg": {"coordination": 3.9, "bond_A": 2.076, "bader_charge_e": 1.7, "born_charge_11_33_e": [1.91, 2.04], "shift_against_N_pm_per_MV_per_cm": 0.34, "shift_against_N_pm_per_percent_of_strain": 1.59}, "Zr": {"coordination": 3.9, "bond_A": 2.07, "bader_charge_e": 2.29, "born_charge_11_33_e": [3.82, 4.3], "shift_against_N_pm_per_MV_per_cm": 0.64, "shift_against_N_pm_per_percent_of_strain": 2.95}, "N": {"coordination": 3.9, "bond_A": 2.012, "bader_charge_e": -1.81, "born_charge_11_33_e": [-2.8, -3.0]}}, "largest_shear_stress_that_the_held_shape_leaves_GPa": 0.7, "effective_polar_frequency_11_33_per_cm": [523, 405], "ions'_part_of_the_permittivity_33": {"linear": 9.74, "between fields of ±1 MV/cm": 9.75}, "with_the_ions_clamped": {"e33_C_per_m2": -0.72, "C33_GPa": 345}, "ions'_part_of_e33_C_per_m2": {"linear": 3.43, "between strains of ±0.5%": 3.43}}}}, "changes": {"from": "GaN, stress-free", "the wurtzite phase's static permittivity along c": {"r²SCAN+rVV10": 5.19, "r²SCAN": 4.85, "PBEsol": 5.59, "LDA": 6.28, "HSE06": 5.1, "methods_agree_on_the_sign": "yes"}, "the wurtzite phase's e33, in C/m²": {"r²SCAN+rVV10": 1.92, "r²SCAN": 1.82, "PBEsol": 2.03, "LDA": 2.21, "HSE06": 1.9, "methods_agree_on_the_sign": "yes"}, "the wurtzite phase's d33 with its plane clamped, in pm/V": {"r²SCAN+rVV10": 13.76, "r²SCAN": 12.74, "PBEsol": 15.81, "LDA": 16.74, "HSE06": 13.61, "methods_agree_on_the_sign": "yes"}, "the wurtzite phase's thickness coupling kt², in %": {"r²SCAN+rVV10": 21.8, "r²SCAN": 19.9, "PBEsol": 23.5, "LDA": 25.6, "HSE06": 21.7, "methods_agree_on_the_sign": "yes"}, "the wurtzite phase's C33, in GPa": {"r²SCAN+rVV10": -231, "r²SCAN": -224, "PBEsol": -225, "LDA": -247, "HSE06": -229, "methods_agree_on_the_sign": "yes"}}, "r²SCAN+rVV10_structure_of_the_wurtzite_phase": {"cell_A": [[10.059, 0.0, 0.0], [0.0, 11.615, 0.0], [0.0, 0.0, 10.356]], "fractional_positions": {"Ga": "0.9953 0.0059 0.0057; 0.1679 0.2424 0.0030; 0.9998 0.0102 0.5024; 0.1591 0.2489 0.5034; 0.0027 0.1728 0.7530; 0.1674 0.4071 0.7497; 0.9956 0.6652 0.2559; 0.9956 0.4934 0.5136; 0.9954 0.6604 0.7454; 0.3287 0.1696 0.2559; 0.5020 0.4084 0.2554; 0.5015 0.2460 0.5158; 0.5025 0.9266 0.2526; 0.4953 0.9379 0.7555; 0.8370 0.2432 0.9934; 0.6704 0.0019 0.5039; 0.8384 0.2443 0.5105; 0.6689 0.1701 0.7514; 0.8280 0.4109 0.7497; 0.6629 0.4928 0.9954; 0.8407 0.9179 0.2577; 0.6724 0.4934 0.5107; 0.8326 0.7475 0.5016; 0.6792 0.6554 0.7585", "Mg": "0.0074 0.1622 0.2477; 0.1669 0.4070 0.2471; 0.1621 0.9295 0.2493; 0.1709 0.9289 0.7494; 0.3316 0.0086 0.0068; 0.3336 0.0090 0.4901; 0.3298 0.1622 0.7395; 0.5002 0.4184 0.7464; 0.3324 0.4920 0.0055; 0.3211 0.6577 0.7579; 0.6757 0.9981 0.9986; 0.8360 0.7560 0.0002", "Zr": "0.9990 0.4954 0.9844; 0.1518 0.7623 0.9950; 0.1566 0.7571 0.5032; 0.4968 0.2512 0.9821; 0.5043 0.7555 0.9673; 0.3339 0.6697 0.2324; 0.3294 0.4896 0.4906; 0.5061 0.7566 0.5224; 0.6682 0.1604 0.2473; 0.8377 0.4130 0.2520; 0.6702 0.6684 0.2421; 0.8390 0.9187 0.7428", "N": "0.9864 0.9977 0.1905; 0.1741 0.2432 0.1875; 0.9958 0.1695 0.4463; 0.1496 0.4151 0.4470; 0.9982 0.0155 0.6900; 0.1561 0.2530 0.6893; 0.9998 0.1689 0.9427; 0.1660 0.4064 0.9400; 0.9983 0.5073 0.1865; 0.1534 0.7468 0.2015; 0.9871 0.6565 0.4459; 0.1515 0.9210 0.4500; 0.9960 0.4945 0.7041; 0.1523 0.7482 0.7006; 0.9932 0.6646 0.9325; 0.1574 0.9285 0.9517; 0.3449 0.0066 0.2112; 0.4987 0.2517 0.1918; 0.3334 0.1879 0.4451; 0.5170 0.4098 0.4462; 0.3420 0.9925 0.6836; 0.5105 0.2474 0.7007; 0.3260 0.1732 0.9391; 0.5035 0.4232 0.9451; 0.3443 0.4974 0.2174; 0.5061 0.7616 0.1829; 0.3382 0.6728 0.4433; 0.5177 0.9149 0.4427; 0.3211 0.4937 0.6845; 0.5111 0.7457 0.7242; 0.3243 0.6692 0.9691; 0.5028 0.9250 0.9399; 0.6728 0.9897 0.2011; 0.8340 0.2500 0.1852; 0.6705 0.1659 0.4490; 0.8339 0.4121 0.4529; 0.6643 0.0069 0.6925; 0.8333 0.2504 0.6973; 0.6770 0.1673 0.9437; 0.8233 0.4075 0.9433; 0.6628 0.4933 0.1914; 0.8405 0.7521 0.2031; 0.6693 0.6609 0.4461; 0.8344 0.9143 0.4538; 0.6765 0.5010 0.6941; 0.8329 0.7387 0.6897; 0.6775 0.6545 0.9507; 0.8440 0.9197 0.9346"}}, "run_times": ["one phase's search with PET-MAD, and its r²SCAN+rVV10 relaxations in our DFT code, 2 runs (96 atoms): 194 to 258 s each on 8 vCPUs (AMD EPYC).", "r²SCAN+rVV10 relaxations and responses to fields and strains, for 1 phase, in our DFT code (96 atoms): 153 s on one H200.", "the phases relaxed again in r²SCAN, in our DFT code, with steps from PET-MAD (96 atoms): 57 s on 8 vCPUs (AMD EPYC).", "r²SCAN relaxations and responses to fields and strains, for 1 phase, in our DFT code (96 atoms): 83 s on one H200.", "the phases relaxed again in PBEsol, in our DFT code, with steps from PET-MAD (96 atoms): 82 s on 8 vCPUs (AMD EPYC).", "PBEsol relaxations and responses to fields and strains, for 1 phase, in our DFT code (96 atoms): 71 s on one H200.", "the phases relaxed again in LDA, in our DFT code, with steps from PET-MAD (96 atoms): 77 s on 8 vCPUs (AMD EPYC).", "LDA relaxations and responses to fields and strains, for 1 phase, in our DFT code (96 atoms): 59 s on one H200.", "HSE06 relaxations and responses to fields and strains, for 1 phase, in our DFT code (96 atoms): 199 s on one H200."]}